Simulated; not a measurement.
{"formula": "BaWO4", "space_group": "P2_1/c", "property": "point defect", "of": {"defect": "O vacancy", "site": ["O", "4e", 0.2235, 0.7264, 0.5465]}, "method": {"name": "r²SCAN supercell at one k-point, searched from several starting structures in PBEsol, corrected for its size, and set against HSE06's band edges", "program": "VASP 6.6.1, with our DFT code for the band edges and the permittivity, and pydefect 0.10.1 for the correction", "known_error": "Seven anion vacancies' levels were 0.6 eV from measured ones on average; formation energies were 0.5 eV off for Schottky and Frenkel pairs, nearly all in halides, and a like calculation of neutral oxygen vacancies was 0.8 eV off."}, "notes": ["The remaining notes are on the crystal's structure and ground state.", "A real form can lie above another if it is made at high pressure or temperature. DFT can also misrank two forms, as r²SCAN puts rutile above anatase, and hcp Co above bcc.", "In a wide-gap oxide of Ti, V, Nb, Ta, Mo or W, the gap in r²SCAN is typically 0 to 15% below the measured edge of absorption, by our tests."], "caution": "Some of these results are doubtful; see the notes after them.", "structure": {"cell": {"a": 7.513, "b": 7.168, "c": 14.758, "beta": 116.23}, "sites": [["Ba", "4e", -0.0002, 0.1539, 0.1574], ["Ba", "4e", 0.4969, 0.5633, 0.8536], ["W", "4e", 0.0112, 0.1563, 0.4186], ["W", "4e", 0.4269, 0.5546, 0.5838], ["O", "4e", 0.1237, 0.0736, 0.5746], ["O", "4e", 0.1437, 0.7515, 0.7056], ["O", "4e", 0.1606, 0.1358, 0.974], ["O", "4e", 0.1779, 0.0232, 0.3875], ["O", "4e", 0.2235, 0.7264, 0.5465], ["O", "4e", 0.3797, 0.0856, 0.1718], ["O", "4e", 0.374, 0.1885, 0.83], ["O", "4e", 0.4223, 0.635, 0.4464]], "relaxed_in": "r²SCAN", "starting_structure": "a calculated one from the Materials Project"}, "values": {"host_band_gap_eV": 5.13, "stable_charges": [2, 1, 0], "further_charges_may_be_stable": true, "transition_levels": [{"charges": "+2/+1", "above_valence_band_eV": 3.79, "below_conduction_band_eV": 1.34}, {"charges": "+1/0", "above_valence_band_eV": 3.83, "below_conduction_band_eV": 1.3}], "formation_energy_with_fermi_level_at_valence_band_top_eV": {"+2": -5.44, "+1": -1.65, "0": 2.18}, "formation_energy_with_fermi_level_in_mid_gap_eV": -0.31, "growth_for_these_energies": {"favours_the_defect": "most", "chemical_potentials_from_elements_at_0_K_eV": {"O": -3.42}, "in_equilibrium_with": ["elemental W", "solid Ba₃W₂O₉ from the Materials Project"]}, "opposite_growth": {"chemical_potentials_from_elements_at_0_K_eV": {"O": -1.1}, "in_equilibrium_with": ["O₂ gas at 1000 K and 1 bar"], "adds_to_formation_energy_eV": 2.32}, "unpaired_electrons": {"+2": 0, "+1": 1, "0": 0}, "capture_of_a_carrier": {"charge_before": 1, "captures": "hole", "zero_phonon_line_eV": 3.79, "relaxation_energy_eV": 0.82, "mean_phonon_energy_meV": 70, "huang_rhys_factor": null, "classical_barrier_to_nonradiative_capture_eV": 2.68, "emission_peak_if_radiative_eV": 2.97, "emission_width_at_300_K_eV": 0.6}}, "ground_state": {"method": "r²SCAN", "program": "our DFT code", "energy_above_hull_meV_per_atom": 35, "magnetic_order": "none"}, "notes_on_the_results": {"notes": ["Charges from +2 to 0 were calculated, in a supercell of 96 atoms whose images lie 10.4 Å apart. There, at one mean-value k-point, away from Γ, VASP relaxed ten defect structures with PBEsol, and then, with r²SCAN, the best at each charge that the defect held. A relaxation stops, often at its first step in the second functional, once it is predicted to gain under 4 meV more in the first or 8 meV in the second, and that gain is counted. One that runs out of steps may have up to 50 meV left. The size correction (after Kumagai and Oba) uses a static permittivity of 13.5 to 18.4 by axis. Of three sites it is on the one that is lowest at a charge of +2, by 0.16 and 0.84 eV in PBEsol. Its other charges were started only there, and on another site its levels may differ. Of the eight sites that O has, only three were calculated.", "Aligned by the mean electrostatic potential, HSE06's valence-band top lies 0.71 eV below r²SCAN's, and its conduction-band bottom 0.41 eV above r²SCAN's, whose gap is 4.02 eV with the supercell's settings. These values leave out spin–orbit coupling, which narrows the ground state's gap by 0.06 eV. Unless it is said below, a deep level stays put while those edges move, so its depth changes by that edge's shift.", "At a charge of +2, one O atom nearby moves 2.6 Å, into the empty site (so that the vacancy is then on that atom's site), and then has 1 W at 1.81 Å. At a charge of +1, with one unpaired electron and 70% of the atoms' spin on two W, one O atom nearby moves 2.9 Å, into the empty site (so that the vacancy is then on that atom's site), and then has 2 W at 1.87 to 2.15 Å. At a charge of 0, its 2 nearest W (at first 1.85 to 2.21 Å away) move about 0.05 Å outwards.", "At a charge of +1 the defect can capture a hole from the valence-band top, which frees 3.79 eV. The atoms then move, by 4.0 amu^½ Å in mass-weighted distance, and give 0.82 eV to phonons, so the emission peaks at 2.97 eV. Of that relaxation, 0.31 eV is the correction for the cell's size, mostly for the ions' polarisation beyond it. The motion and its forces are only those within the cell. By the forces that set off that motion, the phonons' mean energy is 70 meV, and so the Huang–Rhys factor is 12. That makes the band 0.56 eV wide at half its height in the cold, and 0.60 eV at 300 K. The two states' parabolas cross 2.7 eV up, which is the classical barrier to capture without light. Any error in HSE06's gap passes into these energies. Stiff modes rule the phonons' mean energy, and far softer ones the atoms' motion, so that Huang–Rhys factor can't be trusted. The hole is taken from its band's edge, though by this method it first traps itself in this crystal, by 0.72 eV, which would lower the zero-phonon line by as much. In our tests in GaN, this method's emission peaks were 0.15 to 0.9 eV too low.", "No run was made at a negative charge, since the search stops where PBEsol shows no level of the defect's own for more electrons, so such a state isn't ruled out.", "O₂ is taken as no richer than at 1000 K and 1 bar, and all else is at 0 K. With the Fermi level less than 2.72 eV above the valence-band top its energy is below zero, so it would form until it had pushed the Fermi level back.", "The charge +1 is stable by only 0.02 eV, which is within this method's error, so it may not be stable at all. At a charge of +2 and +1 the vacancy has moved from the site that is named to a neighbouring one, which may be of another kind. Only the nearest neighbours are listed, so longer bonds may be left out. In such a compound of W, HSE06's gap may be too wide as well as too narrow, and the levels' depths err with it. The edges' error also passes into the formation energies of charged states, and of those with a shallow or localised carrier.", "The remaining notes are on the crystal's structure and ground state.", "The crystal lies 35 meV per atom above another structure of this formula, one from the Materials Project in space group I4_1/a."]}, "run_times": {"this_property": ["Our DFT code, r²SCAN single point (48 atoms, 18 k-points): 12 s on 16 vCPUs (AMD EPYC).", "Our DFT code, HSE06 single point with band energies (48 atoms, 8 k-points, bands at 1 k-point): 2.3 min on 32 vCPUs (AMD EPYC).", "Our DFT code, r²SCAN single point with band energies (48 atoms, 32 k-points, bands at 4 k-points): 16 s on 16 vCPUs (AMD EPYC).", "Our DFT code, r²SCAN DFPT Γ-point phonons, permittivity and Born charges with their ground state (48 atoms, 18 k-points, further k-points of its own for the field's response): 4.6 min on 16 vCPUs (AMD EPYC).", "pydefect, finite-size charge corrections, 10 runs: 2 to 4 s each on 4 vCPUs, summing to 28 s.", "Its runs, timed or not, include those on the perfect crystal, and any on an element, but not those behind its hull of competing phases."]}}